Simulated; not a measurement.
{"formula": "NiSnTe4", "space_group": "P2/m", "property": "band gap", "method": {"name": "HSE06, without phonons or spin–orbit coupling, but for the values that name the coupling", "program": "dft", "known_error": "In our tests HSE06 closed several narrow gaps, of up to 0.3 eV, and an optical one of 0.75 eV. A zero can also be false where the real crystal has a lower symmetry."}, "notes": ["The calculation keeps the crystal's symmetry, so it could miss a gap that needs orbitals or charges to order, or atoms to pair."], "caution": "The crystal's structure or ground state is in some doubt; see the notes after the results.", "structure": {"cell": {"a": 5.719, "b": 3.982, "c": 7.11, "beta": 93.17}, "sites": [["Ni", "1a", 0, 0, 0], ["Sn", "1f", 0, 0.5, 0.5], ["Te", "2m", 0.317, 0, 0.336], ["Te", "2n", 0.2281, 0.5, 0.8806]], "relaxed_in": "r²SCAN+rVV10", "starting_structure": "a calculated one from the Alexandria database"}, "values": {"band_gap_eV": 0.0, "band_gap_with_spin_orbit_eV": 0.0}, "ground_state": {"method": "r²SCAN+rVV10", "program": "dft", "energy_above_hull_meV_per_atom": 65, "band_gap_eV": 0.0, "band_gap_with_spin_orbit_eV": 0.0, "magnetic_order": "none"}, "notes_on_the_results": {"notes": ["When HSE06 is made self-consistent with spin–orbit coupling, there is still no gap.", "The remaining notes are on the crystal's structure and ground state.", "The crystal's strongest bonds, judged by their lengths, formed layers before its relaxation, and now form a three-dimensional network."]}, "run_times": {"this_property": ["HSE06 single point with band energies (6 atoms, 96 k-points, bands at 6 k-points): 31 s on 16 vCPUs (Intel Xeon).", "HSE06 single point (6 atoms, 96 k-points): 20 s on 16 vCPUs (Intel Xeon).", "r²SCAN+SOC single point with band energies (6 atoms, 168 k-points, with a search for the band edges over many further k-points): 12 s on 16 vCPUs (AMD EPYC).", "HSE06+SOC single point with band energies (6 atoms, 96 k-points, bands at 2 k-points): 3.5 min on 16 vCPUs (AMD EPYC).", "r²SCAN single point, 2 runs (6 atoms): 16 s (60 k-points) and 51 s (540 k-points) on 4 vCPUs (Intel Xeon).", "r²SCAN single point with band energies (6 atoms, 280 k-points, bands at 388 k-points): 6 s on 16 vCPUs (AMD EPYC).", "Together these used 79 vCPU-minutes."]}}